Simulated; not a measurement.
{"formula": "YMgZr2N", "space_group": "P4/mmm", "property": "optical response and colour of a metal", "method": {"name": "r²SCAN", "program": "dft", "known_error": "In our tests on 21 metals, its reflectance near 633 nm missed the measured one by 4 percentage points in the median, but by 19 to 28 in copper, TiN and AuAl₂, and in an earlier test by 38 in VN."}, "notes": ["The spectrum is that of independent particles, without local fields or spin–orbit coupling. The free electrons' damping isn't calculated, but taken as 0.1 eV. The transitions between bands are smeared by 0.1 eV, and their lifetimes, which would smooth peaks and dips, are left out.", "A reflectance is a flat surface's at normal incidence, and the colour is that of its mirror reflection in daylight. They and ε are means over polarisations. The film is free-standing and has that mean ε, and the sunlight is AM1.5G. The sphere is far smaller than the wavelength, and a value for a range is a mean over photon energy. The dip is the lowest clear local minimum from 390 to 750 nm, and its place is only rough.", "The lowest plasmon is taken as the first energy at which ε₁ rises through zero with an ε₂ under 2, or under 5 if that zero is sharp. The strongest peak of energy loss can lie far higher. Over 8 eV ε₁ often grazes zero, so the plasmon can be many eV wide, and another zero could have counted. Its energy hasn't been tested against measurement."], "values": {"unscreened_plasma_energy_of_free_electrons_eV": 3.81, "least_unscreened_plasma_energy_over_polarisations_eV": 3.74, "polarisation_of_plasmon_and_onset": "none, as they are those of the mean ε", "lowest_plasmon_eV": 13.16, "interband_onset_eV": null, "reflectance_percent": {"450 nm": 44, "550 nm": 46, "633 nm": 47, "650 nm": 47}, "permittivity_at_633_nm": {"ε1": 2.5, "ε2": 15}, "dip_in_reflectance": {"wavelength_nm": 440, "reflectance_percent": 44}, "interband_ε2": {"0.5 eV": 11, "0.75 eV": 22, "1 eV": 25, "1.25 eV": 20, "1.5 eV": 20, "2 eV": 14, "3 eV": 13, "5 eV": 4.4}, "colour_CIELAB": {"L*": 74, "a*": -3, "b*": 0, "C*": 3}, "sunlight_absorbed_by_an_opaque_piece_percent": 49, "daylight_through_a_10_nm_film_percent": 28, "width_of_hyperbolic_range_eV": 0.0, "absorption_of_a_small_sphere_in_water_um2_per_um3": {"400 to 700 nm": 16, "700 to 1350 nm": 6.5}, "mean_interband_ε2_from_800_to_2500_nm": 20}, "structure": {"cell": {"a": 4.54, "c": 4.817}, "sites": [["Y", "1a", 0, 0, 0], ["Mg", "1c", 0.5, 0.5, 0], ["Zr", "2e", 0, 0.5, 0.5], ["N", "1b", 0, 0, 0.5]], "relaxed_in": "r²SCAN", "starting_structure": "a calculated one from the Alexandria database"}, "ground_state": {"method": "r²SCAN", "program": "dft", "energy_above_hull_meV_per_atom": 96, "magnetic_order": "none"}, "notes_on_the_results": {"notes": ["The free electrons' plasma energy is 3.81 eV (3.7 across c and 3.9 along c). The mean ε₁ first rises through zero at 0.67 eV, but with an ε₂ of 21 that is too damped to count as a plasmon. The lowest zero that is sharp, or has little loss, is the plasmon at 13.16 eV.", "Up to 8 eV, the mean ε₂ of the transitions between bands has local peaks of 27 at 0.9 eV, 18 at 2.4 eV and 6.6 at 6.2 eV. It is already over 1 at 0.3 eV, the lowest energy that is looked at, so no onset is given. A clear window, in which it stays under 1 just above the plasmon, is looked for only where the plasmon lies under 5 eV.", "At 633 nm, by axis, ε is 5.2 + 14i across c and −2.7 + 17i along c. Depending on the polarisation, it reflects 43% across c and 54% along c, a contrast of 12 points by the unrounded values.", "Between 0.5 and 5 eV, a small sphere of it in water absorbs with its most prominent peak at 4.72 eV, where its cross-section for each volume is 82 μm² per μm³ and ε is −2.8 + 4.5i for the polarisation that absorbs most. The sphere's plasmon needs ε₁ near −3.5 and a small ε₂.", "From 4.71 eV to 5.67 eV, ε₁ is negative for one polarisation and positive for another, and that is the widest of several such stretches. But to count as hyperbolic it has to be larger in size than ε₂ in both, and no such range is 0.05 eV wide. Within that stretch it comes nearest at 5.06 eV, where ε is 1.4 + 4.7i across c and −1.1 + 3.8i along c."]}, "run_times": {"this_property": ["r²SCAN single point with independent-particle optics (5 atoms, 588 k-points, 294-point k-mesh for the optics, 71 bands, k·p interpolation between the k-points): 48 s on 4 vCPUs (Intel Xeon)."]}}